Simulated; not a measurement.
{"formula": "Cu3POSe3", "space_group": "Cm", "property": "point defect", "of": {"defect": "O vacancy"}, "method": {"name": "r²SCAN supercell at one k-point, searched from several starting structures in PBEsol, corrected for its size, and set against HSE06's band edges", "program": "VASP 6.6.1, with our DFT code for the band edges and the permittivity, and pydefect 0.10.1 for the correction", "known_error": "Seven anion vacancies' levels were 0.6 eV from measured ones on average; formation energies were 0.5 eV off for Schottky and Frenkel pairs, nearly all in halides, and a like calculation of neutral oxygen vacancies was 0.8 eV off."}, "notes": ["Charges from +2 to 0 were calculated, in a supercell of 48 atoms whose images lie 9.9 Å apart. There, at one mean-value k-point, away from Γ, VASP relaxed four defect structures with PBEsol, and then, with r²SCAN, the best at each charge that the defect held. A relaxation stops, often at its first step in the second functional, once it is predicted to gain under 4 meV more in the first or 8 meV in the second, and that gain is counted. One that runs out of steps may have up to 50 meV left. The size correction (after Kumagai and Oba) uses a static permittivity of 9.6 to 15.2 by axis.", "The remaining notes are on the crystal's structure and ground state.", "r²SCAN binds monovalent Cu in oxides too weakly against divalent Cu and the metal, by about 0.1 eV for each Cu atom in our test against measurement. So it makes Cu₂O unstable against CuO and Cu, though the real one is stable.", "r²SCAN puts Cu's and Ag's filled d levels too high, so such a compound's gap is typically 0.6 to 1.1 eV too narrow, and can close."], "caution": "Some of these results are doubtful; see the notes after them.", "values": {"host_band_gap_eV": 1.27, "stable_charges": [0], "further_charges_may_be_stable": true, "transition_levels": [], "formation_energy_with_fermi_level_at_valence_band_top_eV": {"0": 0.31}, "formation_energy_with_fermi_level_in_mid_gap_eV": 0.31, "growth_for_these_energies": {"favours_the_defect": "most", "chemical_potentials_from_elements_at_0_K_eV": {"O": -2.9}, "in_equilibrium_with": ["the phases into which the crystal would decompose, in its place", "solid CuP₂ from the Materials Project", "solid CuSe from our own calculations", "solid P₂O₅ from the Materials Project", "solid Cu₃PSe₄ from the Materials Project"]}}, "structure": {"cell": {"a": 8.215, "b": 7.454, "c": 6.353, "beta": 129.07}, "sites": [["Cu", "2a", 0, 0, 0], ["Cu", "4b", 0.1694, 0.282, 0.5932], ["P", "2a", 0.6441, 0, 0.1264], ["O", "2a", 0.5835, 0, 0.31], ["Se", "2a", 0.9981, 0, 0.364], ["Se", "4b", 0.0346, 0.264, 0.8372]], "relaxed_in": "r²SCAN", "starting_structure": "a calculated one from the Open Quantum Materials Database"}, "ground_state": {"method": "r²SCAN", "program": "our DFT code", "energy_above_hull_meV_per_atom": 122, "magnetic_order": "none"}, "notes_on_the_results": {"notes": ["Aligned by the mean electrostatic potential, HSE06's valence-band top lies 0.58 eV below r²SCAN's, and its conduction-band bottom 0.20 eV above r²SCAN's, whose gap is 0.49 eV with the supercell's settings. Unless it is said below, a deep level stays put while those edges move, so its depth changes by that edge's shift.", "The defect is neutral at every Fermi level, with no level in the gap.", "At a charge of 0, its nearest P (at first 1.53 Å away) moves about 0.2 Å inwards.", "These energies put the crystal 122 meV per atom above its competing phases of other formulas, so it is taken as level with them, which narrows the chemical potentials' range or fixes them.", "No run was made at a negative charge, since the search stops where PBEsol shows no level of the defect's own for more electrons, so such a state isn't ruled out.", "O₂ is taken as no richer than at 1000 K and 1 bar, and all else is at 0 K. No growth is in equilibrium with so unstable a crystal. Its own atoms' chemical potentials are on average 0.12 eV higher than those that are used, and one element's may be many times that, which would shift the formation energies, but not the levels."]}, "run_times": {"this_property": ["Our DFT code, r²SCAN single point (8 atoms, 60 k-points): 7 s on 4 vCPUs (Intel Xeon 6975P-C).", "Our DFT code, HSE06 single point with band energies (8 atoms, 5×5×5 k-mesh, bands at 2 k-points): 2.2 min on 16 vCPUs (AMD EPYC).", "Our DFT code, r²SCAN single point with band energies (8 atoms, 128 k-points, bands at 4 k-points): 18 s on 4 vCPUs (Intel Xeon 6975P-C).", "Our DFT code, r²SCAN DFPT Γ-point phonons, permittivity and Born charges with their ground state (8 atoms, 252 k-points, further k-points of its own for the field's response): 2.5 min on 16 vCPUs (AMD EPYC).", "pydefect, finite-size charge corrections, 3 runs: 2 s each on 4 vCPUs, summing to 6 s.", "Its runs, timed or not, include those on the perfect crystal, and any on an element, but not those behind its hull of competing phases."]}}